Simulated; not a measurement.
{"formula": "MnScCl6", "space_group": "C2", "property": "refractive index and optical absorption", "method": {"name": "r²SCAN+U+rVV10 by independent particles, moved to HSE06's gap, without excitons, local fields, phonons or spin–orbit coupling", "program": "dft", "known_error": "We have no test on magnets, and in our tests on 54 other crystals with direct gaps over 1.2 eV, it missed the refractive index measured below the gap by 3% on average."}, "notes": ["HSE06 can hold up moments and open a false gap in a compound that is really a metal, as many with one d electron or a mixed valence are.", "The onsets share the error of HSE06's gap. In our tests on 44 magnetic insulators of 3d metals, HSE06 missed the measured gap, mostly an edge of absorption, by 0.7 eV on average, and was usually too wide.", "Coordinates of k are in the reciprocal axes of the conventional cell.", "The remaining notes are on the crystal's structure and ground state.", "In our tests on five chlorides and bromides, the gap in r²SCAN with a U was up to 1.5 eV too narrow.", "r²SCAN+U+rVV10 can choose the wrong magnetic order, or give one to a crystal that really has none."], "caution": "Some of these results are doubtful; see the notes after them.", "structure": {"cell": {"a": 6.109, "b": 10.946, "c": 6.1, "beta": 107.06}, "sites": [["Mn", "2a", 0, 0, 0], ["Sc", "2a", 0, 0.6742, 0], ["Cl", "4c", 0.225, 0.8346, 0.2424], ["Cl", "4c", 0.2385, 0.006, 0.773], ["Cl", "4c", 0.2518, 0.651, 0.7536]], "relaxed_in": "r²SCAN+U+rVV10 (U = 1.7 eV on Mn)", "starting_structure": "a calculated one from the Open Quantum Materials Database"}, "values": {"refractive_index_at_long_wavelengths": 2.01, "electronic_permittivity": 4.03, "refractive_index_at_589_nm": 2.1, "refractive_index_at_589_nm_by_polarisation": {"at 42° from c": 1.95, "along b": 2.04, "at 25° from a": 2.29}, "birefringence_at_long_wavelengths": 0.16, "birefringence_at_589_nm": 0.34, "abbe_number": null, "onset_of_direct_absorption_at_1_per_μm_eV": 1.61, "onset_above_band_gap_eV": 0.17, "onset_of_direct_absorption_at_10_per_μm_eV": 2.54, "direct_absorption_at_589_nm_per_μm": 0, "efficiency_of_an_ideal_solar_cell_0.5_μm_thick_by_direct_absorption_percent": 17.6}, "ground_state": {"method": "r²SCAN+U+rVV10", "program": "dft", "energy_above_hull_meV_per_atom": 19, "magnetic_order": "ferromagnetic", "kind_of_order_is_decided_in_this_method": false}, "notes_on_the_results": {"notes": ["Every transition is moved up by 1.04 eV, which makes the least direct gap 1.59 eV, as in HSE06. The band gap in HSE06 is 1.44 eV, and without phonons nothing is absorbed between the two.", "The transition across r²SCAN+U+rVV10's least direct gap, at a point near k = (0.33, 0, −0.37), is weak: its Kane energy 2|p|²/m is 0.02 eV, as a mean over polarisations. No transition at that point up to 3.0 eV higher has a mean Kane energy of 1 eV.", "The polarisations' onsets lie close together: their spread, from where one reaches 1 per μm to where all do, is 0.07 eV.", "Up to 9 eV, the mean ε₂, smoothed by 0.1 eV, has 5 peaks, of which the lowest in energy and the most prominent are 0.77 at 1.8 eV, 2.3 at 2.7 eV, 4.3 at 5.9 eV and 3.4 at 8.1 eV.", "The mean index rises by 0.5985 from 656 to 486 nm, for an Abbe number of 1.8, which doesn't count, since the crystal absorbs at or near those wavelengths.", "Sunlight (AM1.5G) offers 31.3 mA/cm² above the band gap of 1.44 eV, of which a film 500 nm thick on a mirror, with no reflection at its front, absorbs 17.0 by direct transitions. With only the radiative loss of a perfect absorber with that gap, a film's efficiency would be 17.6%. That is as uncertain as the absorption near the edge.", "The shift exceeds the gap that it corrects, so the strength of the absorption near the edge is uncertain. Where that absorption is strong, the index is uncertain too, even at long wavelengths. In a magnet one shift for all transitions is crude, and those within an ion's own shell, which colour many such crystals, are missing. Local fields would lower the index and the absorption most for light polarised perpendicular to its layers. In our tests on four layered semiconductors, that index less the one within the layers was 0.2 to 0.6 too high, so a large birefringence may be half the real one, and a small one many times too small or of the wrong sign.", "The remaining notes are on the crystal's structure and ground state.", "The magnetic order is undecided, since the lowest states are too close to rank with confidence.", "The gap depends on the order: in r²SCAN+U+rVV10 and on the same k-points, another state, with opposed spins and no net moment, has a gap that is 0.13 eV wider."]}, "run_times": {"this_property": ["HSE06 single point with band energies (8 atoms, 36 k-points, bands at 9 k-points, spin-polarised): 35 s on 16 vCPUs (Intel Xeon).", "r²SCAN+U+rVV10 single point with independent-particle optics (8 atoms, 192 k-points, 83 bands, k·p interpolation between the k-points, spin-polarised): 26 s on 16 vCPUs (AMD EPYC).", "r²SCAN+U+rVV10 single point with independent-particle optics (8 atoms, 192 k-points, 1 k-point for the optics, 23 empty bands, spin-polarised): 88 s on 16 vCPUs (Intel Xeon).", "Together these used 40 vCPU-minutes."]}}